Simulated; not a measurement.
{"formula": "Cs3Sb2Br9", "space_group": "P-3m1", "property": "the band gap in LAK, TASK, mTASK or HLE17, semilocal stand-ins for a hybrid", "method": {"name": "a meta-GGA made for gaps, starting from the crystal as relaxed in r²SCAN+rVV10", "program": "VASP 6.6.1", "settings": {"functional": "LAK"}, "run_in": "LAK", "in_general": "Each meta-GGA is self-consistent on the ground state's structure and magnetic order, without spin–orbit coupling. In our tests against measured gaps, mean errors for s–p semiconductors and wide-gap insulators were: TASK +0.1 and −0.5 eV, mTASK +0.4 and +0.5, LAK −0.2 and −2.4, HLE17 −0.3 and −1.7, and r²SCAN −0.6 and −2.5. All were low for oxides with empty d shells, and TASK averaged −0.7 in oxides and fluorides. VASP gives the levels, and our own scripts find the band edges. Any check in GPAW calls Libxc through a wrapper of our own for LAK and HLE17, and makes some of its PAW files afresh."}, "values": {"band_gap_in_LAK_in_eV": 2.14, "excess_of_the_least_direct_gap_over_the_band_gap_in_LAK_in_eV": 0}, "structure": {"cell": {"a": 7.829, "c": 9.668}, "sites": [["Cs", "1a", 0, 0, 0], ["Cs", "2d", "1/3", "2/3", 0.3305], ["Sb", "2d", "1/3", "2/3", 0.8087], ["Br", "3e", 0.5, 0, 0], ["Br", "6i", 0.1676, 0.8324, 0.6602]], "relaxed_in": "r²SCAN+rVV10", "starting_structure": "a measured one from the Crystallography Open Database"}, "notes_on_the_results": {"notes": ["Band gap in LAK, by VASP, on the structure that r²SCAN+rVV10 gave: 2.14 eV, direct, at Γ.", "Band gap in r²SCAN+rVV10 itself, by our DFT code in the ground state: 2.01 eV, direct, at Γ."]}, "run_times": {"this_calculation": ["VASP, LAK ground state and band-edge search (14 atoms, 18 k-points): 6.0 min on 16 vCPUs (AMD EPYC)."]}}